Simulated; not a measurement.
{"formula": "BaMnO3", "space_group": "P6_3/mmc", "property": "an insulator's onset of absorption, refractive index and limiting solar efficiency", "method": {"name": "an absorption spectrum, starting from the crystal as relaxed in r²SCAN+U (U = 1.7 eV on Mn)", "program": "Our DFT code; VASP 6.6.1", "settings": {"gap": "G0W0", "wavelength": 589, "thickness": 500}, "run_in": "r²SCAN+U", "by_quantity": ["optical gap: r²SCAN+U with independent particles and G₀W₀'s gap, where absorption reaches 1 per μm; by direct transitions alone, 0.59 eV above the indirect gap", "band gap: G₀W₀ from r²SCAN; by VASP", "birefringence: r²SCAN+U with independent particles and G₀W₀'s gap, at 589 nm; in size", "birefringence: r²SCAN+U with independent particles and G₀W₀'s gap, at long wavelengths; in size", "electronic permittivity: r²SCAN+U with independent particles and G₀W₀'s gap; a mean over directions", "refractive index: r²SCAN+U with independent particles and G₀W₀'s gap, at 589 nm; a mean over directions", "refractive index: r²SCAN+U with independent particles and G₀W₀'s gap, at long wavelengths; a mean over directions"], "in_general": "Direct transitions are summed as independent particles, usually on r²SCAN's bands, and all are moved by one shift, to the chosen method's least direct gap. Excitons, local fields, phonons and spin–orbit coupling are left out. Abbe numbers are typically a quarter too high, and absorption near the edge is often only half the measured. Our DFT code gives the shifted dielectric function and the gap's transitions, from few k-points, since it interpolates by k·p theory. Our own scripts work out the absorption, indices, Kane energy and a film's limiting efficiency under NREL's ASTM G173 spectrum.", "caveats": ["A shift to G₀W₀'s gap, with no excitons to draw the absorption back down, tends to make the index and its dispersion too low, most where the gap is wide."]}, "notes": ["In a magnet one shift for all transitions is crude, and those within an ion's own shell, which colour many such crystals, are missing.", "A shift to G₀W₀'s gap, with no excitons to draw the absorption back down, tends to make the index and its dispersion too low, most where the gap is wide. Our tests of the index and the Abbe number were with HSE06's gap."], "caution": "Some of these results are doubtful; see the notes after them.", "structure": {"cell": {"a": 5.715, "c": 4.842}, "sites": [["Ba", "2c", "1/3", "2/3", 0.25], ["Mn", "2a", 0, 0, 0], ["O", "6h", 0.8517, 0.7034, 0.25]], "relaxed_in": "r²SCAN+U (U = 1.7 eV on Mn)", "starting_structure": "a calculated one from the Materials Project"}, "values": {"photon_energy_at_which_absorption_reaches_1_per_μm_in_eV": "4.52 (by direct transitions alone, 0.59 eV above the indirect gap)", "height_of_the_onset_of_absorption_above_the_band_gap_in_eV": 0.59, "Kane_energy_of_the_transition_across_the_least_direct_gap_in_eV": 0.0, "spread_of_the_onset_of_absorption_between_polarisations_in_eV": null, "absorption_coefficient_at_589_nm_in_per_μm": 0, "limiting_solar_efficiency_of_a_film_500_nm_thick_in_%": 0.0, "refractive_index_at_589_nm": 2.2, "refractive_index_at_589_nm_if_that_lies_below_the_direct_gap": 2.2, "long-wave_refractive_index_by_independent_particles": 2.13, "electronic_permittivity_by_independent_particles": 4.55, "birefringence_at_589_nm": 0.258, "birefringence_at_589_nm_if_that_lies_below_the_direct_gap": 0.258, "long-wave_birefringence_by_independent_particles": 0.222, "Abbe_number": 22.7, "band_gap_by_G₀W₀_to_which_the_spectrum_is_moved_in_eV": "3.92 (by VASP)"}, "notes_on_the_results": {"notes": ["Optical spectrum by independent particles, in our DFT code with r²SCAN+U, without excitons, local fields, phonons or spin–orbit coupling. Every transition is moved up by 1.43 eV, which makes the least direct gap the same as in VASP's G₀W₀ from r²SCAN, 4.18 eV. The band gap in VASP's G₀W₀ from r²SCAN is 3.92 eV, and without phonons nothing is absorbed between the two.", "The transition across r²SCAN+U's least direct gap is forbidden or nearly so: its Kane energy 2|p|²/m is under 0.01 eV. The first one at that point whose mean Kane energy is 1 eV or more lies 1.97 eV higher.", "Averaged over polarisations, absorption reaches 1 per μm (10⁴ cm⁻¹) at 4.52 eV, which is 0.59 eV above the band gap of 3.92 eV, and 10 per μm at 4.79 eV. At 589 nm (2.10 eV) there is none. Direct absorption that is under 1 per μm, but can still matter in a thick piece, begins at the least direct gap of 4.18 eV.", "Some polarisation reaches 1 per μm at 4.46 eV, and at 4.60 eV all of them do, a spread of 0.14 eV. By axis, it is first reached at 4.58 eV across c and 4.46 eV along c.", "Up to 11 eV, the mean ε₂ has peaks of 7.7 at 5.4 eV, 7.2 at 6.7 eV and 5.5 at 7.6 eV.", "With the ions held, the mean permittivity is 4.55 in the static limit, for a long-wave index of 2.13 and a birefringence of 0.222. At 589 nm the mean refractive index is 2.20 (2.11 across c and 2.37 along c), with a birefringence of 0.258. The mean index rises by 0.0531 from 656 to 486 nm, for an Abbe number of 22.7.", "So wide a gap takes little sunlight: a film 500 nm thick would have a limiting efficiency of 0.0%.", "The order of its spins splits polarisations that the printed crystal makes alike, so its spread of the onsets doesn't count as a result."]}, "run_times": {"this_calculation": ["Our DFT code, r²SCAN+U single point with band energies (20 atoms, 144 k-points, bands at 4 k-points, spin-polarised): 13 s on 16 vCPUs (AMD EPYC).", "Our DFT code, r²SCAN+U single point with independent-particle optics, 2 runs (20 atoms, 144 k-points, spin-polarised): 83 s (1 k-point for the optics, 72 empty bands) and 11 min (100 empty bands) on 16 vCPUs."]}}